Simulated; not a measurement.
{"material": "amorphous SiO₂/largely crystalline HfO₂ with an oxide layer of Pr, at 3.6×10¹⁴ cations/cm²", "family": "thinner and thicker dipole layers between amorphous silica and largely crystalline hafnia", "design": {"dopant": "Pr", "codopant": null, "share": 50, "cations": 4}, "added_cations_1e14_per_cm2": {"Pr": 3.63}, "method": "Learned potentials made this structure. NEP89 quenched the two films, and PET-MAD relaxed them, and then, with every mass set to 25 u, melted the middle of the stack at 5000 K, held it at 3200 K for 4.5 ps, cooled it to 1400 K in 9 ps and then to 100 K, and relaxed it. r²SCAN in our DFT code at 500 eV (PAW, Γ point, dipole correction) then relaxed it for up to 12 steps, towards 0.12 eV/Å. Atoms tagged 0 stayed where the potentials put them, and those tagged 2 moved as one body. The undoped stacks' and crystalline oxides' values were calculated beforehand in our DFT code, with the same PAW files. A threshold shift is the vacuum step of a blank, which is the same stack with a layer of HfO₂, less this stack's. The learned potential is poor for open 4f shells, so it melted La in place of Pr, and only the DFT relaxation tells the two apart. There Pr is trivalent, with its 4f electrons held in the core, so their levels are left out of the gap. The blank's layer has as many cations as this one. What HSE06 adds to the blank is taken from a blank with eight. No cell was tested for whether bonds still join the silica to the hafnia.", "check_against_measurements": "At this dose the method failed its check. With La, Al and Y, mean shifts from the blank were 0.165 V off, where predicting no shift gives 0.166, though the three came out in the measured order. From the stack with no layer, which wasn't the check's zero, they were 0.05 V off. The measured values were interpolated or scaled from other doses, and the other elements and quantities are unchecked at this one. No measured shift was compared for Pr.", "limits": "There is no silicon channel, gate metal or fixed charge, and the layer was put at the interface by hand. The potentials have no explicit long-range electrostatics. PET-MAD's energies favour large dipoles more than r²SCAN's do, so it probably exaggerates differences between layers. The slab's free faces can set its gap. The melt's height is fixed by an assumed volume for each oxide, which the added thickness mostly repeats.", "note": "This is one small glass. Its step scatters from glass to glass by 0.6 to 1.2 V, depending on the layer, so only the mean of many is a prediction. A state's shares are as our DFT code divides it among the atoms, and another division would give other shares.", "caution": "Some of these results are doubtful; see the notes after them.", "zero_of_the_shifts": "The blank only adds HfO₂ to HfO₂, which should shift nothing, yet its vacuum step lies 0.21 ± 0.05 V from that of the stack with no layer, for an unknown cause. So the zero of these shifts is unsure by about that much, and those from the blank were mostly more negative than the measured ones.", "threshold_shift_of_all_cells_V": {"mean": -0.309, "standard_error": 0.072, "cells": 127, "mean_from_the_stack_with_no_layer": -0.095}, "r2SCAN": {"vacuum_step_hafnia_less_silica_eV": -1.278, "slab_gap_eV": 4.318, "highest_filled_state_shares": {"Si": 0.01, "O": 0.94, "Hf": 0.03, "Pr": 0.02}, "lowest_empty_state_shares": {"Si": 0.01, "O": 0.45, "Hf": 0.44, "Pr": 0.1}, "threshold_shift_V": -0.886, "largest_force_left_eV_per_angstrom": 1.109, "dopants": {"Pr": {"effective_coordination_number": 5.09, "oxygen_bond_angstrom": 2.367, "share_of_its_oxygens_on_Si": 0.33, "share_of_its_oxygens_on_Hf": 0.72}}, "Si_O_Si_bridges": 45, "oxygens_on_one_Si": 6, "O_O_bonds": 0}, "structure_from_the_learned_potentials": {"cell_angstrom": [10.5, 10.5, 28.0], "elements": "Si Si O O Si O Si O O O O O Si O O O Si O O O O Si O O Si O O O O O Si O O O O O O Si O O Si O O O Si O O O O O O Si O Si O O O Si O Si Si O Si Si Si Si Si O Si O Si O O O O Hf O Hf O O Hf O O Hf Hf Hf O Hf Hf O Hf O O O O O O O O Hf Hf O O O Hf Hf O Hf O O O O O Hf O O Hf Hf O O O Hf O O O O O Hf O O O Hf Hf O O O O Hf Hf Hf O O O O O O Pr O O Pr Pr O Pr O", "tags": "1110110010101001010011110011100110001110111001110010000001111010000001102221222211111211211112222121222122122211211222111121112111222122112121211111111111", "positions_angstrom": [[9.779, 8.08, 11.609], [0.391, 4.458, 10.828], [9.404, 7.636, 10.082], [8.092, 8.083, 7.793], [0.325, 3.118, 8.964], [7.55, 6.532, 13.969], [3.524, 4.917, 7.819], [3.116, 3.634, 6.874], [1.913, 10.49, 10.513], [4.098, 6.416, 5.327], [3.792, 3.087, 11.401], [0.769, 2.7, 5.898], [1.184, 10.429, 12.014], [2.774, 8.664, 6.297], [2.64, 6.227, 7.46], [7.662, 1.308, 9.664], [5.498, 5.743, 5.959], [0.651, 4.718, 9.235], [1.29, 6.825, 5.371], [4.812, 10.078, 5.891], [3.671, 8.423, 10.642], [3.303, 4.564, 10.949], [0.226, 7.098, 12.415], [4.37, 0.404, 10.84], [6.309, 0.128, 6.085], [5.06, 5.32, 7.466], [5.653, 7.828, 12.392], [4.156, 5.843, 11.412], [3.327, 4.559, 9.359], [6.863, 2.955, 7.528], [2.055, 2.389, 6.854], [5.233, 2.244, 9.312], [3.272, 7.393, 13.251], [10.346, 6.828, 7.712], [1.585, 2.335, 8.412], [8.13, 5.674, 8.806], [0.456, 1.186, 12.805], [7.58, 2.042, 11.101], [7.695, 3.597, 10.604], [6.619, 6.899, 5.903], [9.404, 1.125, 13.344], [0.065, 2.841, 10.554], [8.302, 8.262, 12.418], [3.594, 10.123, 8.326], [2.75, 7.057, 6.066], [9.522, 5.161, 11.26], [7.136, 6.075, 11.276], [6.806, 8.374, 15.896], [6.418, 1.572, 5.326], [9.166, 7.465, 5.471], [8.512, 1.139, 12.0], [3.431, 10.082, 6.72], [10.021, 4.987, 5.961], [7.791, 7.989, 6.186], [2.642, 0.963, 6.356], [6.151, 4.342, 5.352], [6.517, 0.387, 7.67], [4.128, 7.416, 11.887], [10.385, 9.546, 11.61], [3.363, 9.936, 10.0], [4.822, 1.948, 10.859], [9.66, 3.036, 7.881], [8.099, 5.125, 10.402], [9.029, 7.041, 8.632], [10.364, 6.546, 6.101], [6.956, 3.012, 5.895], [6.589, 1.735, 8.556], [8.534, 3.008, 5.499], [9.867, 3.431, 6.306], [8.959, 2.423, 14.148], [7.109, 7.105, 12.522], [7.341, 9.453, 5.633], [5.989, 7.514, 22.668], [8.381, 9.263, 20.661], [3.181, 0.513, 22.615], [5.503, 4.057, 17.516], [5.66, 2.264, 20.857], [9.798, 0.51, 21.146], [5.988, 0.514, 22.668], [3.131, 9.264, 20.658], [0.31, 7.502, 17.252], [4.177, 2.469, 17.089], [4.264, 4.106, 19.069], [2.761, 2.251, 18.522], [0.38, 4.108, 17.216], [7.132, 9.263, 22.245], [1.768, 7.575, 18.764], [8.155, 2.279, 18.476], [4.547, 7.514, 21.141], [6.692, 2.487, 16.887], [2.924, 9.278, 18.469], [1.774, 4.11, 18.75], [4.307, 5.782, 16.994], [5.66, 5.763, 20.856], [3.131, 2.265, 20.659], [0.739, 0.51, 22.671], [3.131, 5.767, 20.659], [1.511, 2.454, 16.865], [8.429, 4.014, 22.62], [8.163, 5.715, 18.587], [1.884, 5.761, 22.246], [5.988, 4.015, 22.67], [0.409, 9.262, 20.858], [4.446, 9.163, 17.057], [7.134, 5.763, 22.246], [1.884, 2.261, 22.246], [9.58, 7.529, 18.991], [7.133, 2.262, 22.246], [0.739, 4.012, 22.674], [3.179, 4.013, 22.614], [7.05, 7.58, 18.64], [4.328, 7.469, 18.99], [8.38, 2.264, 20.662], [5.626, 7.401, 17.261], [1.699, 9.024, 16.627], [3.18, 7.514, 22.617], [9.796, 7.511, 21.146], [4.548, 4.014, 21.142], [1.764, 0.451, 18.492], [9.54, 4.022, 19.009], [6.811, 5.582, 16.926], [2.898, 5.845, 18.53], [0.408, 5.761, 20.859], [9.351, 2.63, 16.925], [1.564, 5.898, 16.848], [9.289, 9.062, 16.858], [0.408, 2.262, 20.861], [5.369, 0.803, 17.038], [0.141, 4.437, 15.11], [5.012, 0.478, 15.172], [0.74, 7.511, 22.671], [1.885, 9.26, 22.245], [9.796, 4.011, 21.147], [9.185, 10.291, 14.32], [8.43, 7.514, 22.621], [8.43, 0.512, 22.619], [7.034, 0.319, 18.168], [8.259, 9.293, 18.59], [4.548, 0.515, 21.143], [8.528, 8.434, 14.881], [5.659, 9.264, 20.855], [9.452, 0.534, 18.934], [8.38, 5.765, 20.661], [9.459, 5.749, 17.086], [4.268, 0.558, 18.908], [6.992, 3.992, 18.915], [1.319, 6.138, 14.101], [6.12, 2.031, 11.813], [10.217, 7.439, 15.177], [0.241, 0.597, 16.615], [8.421, 4.33, 15.06], [2.224, 9.926, 13.108], [3.657, 9.356, 14.675], [1.776, 4.735, 11.645]]}, "structure_after_r2SCAN": {"cell_angstrom": [10.5, 10.5, 28.0], "elements": "Si Si O O Si O Si O O O O O Si O O O Si O O O O Si O O Si O O O O O Si O O O O O O Si O O Si O O O Si O O O O O O Si O Si O O O Si O Si Si O Si Si Si Si Si O Si O Si O O O O Hf O Hf O O Hf O O Hf Hf Hf O Hf Hf O Hf O O O O O O O O Hf Hf O O O Hf Hf O Hf O O O O O Hf O O Hf Hf O O O Hf O O O O O Hf O O O Hf Hf O O O O Hf Hf Hf O O O O O O Pr O O Pr Pr O Pr O", "tags": "1110110010101001010011110011100110001110111001110010000001111010000001102221222211111211211112222121222122122211211222111121112111222122112121211111111111", "positions_angstrom": [[9.849, 8.171, 11.505], [0.406, 4.565, 10.795], [9.356, 7.792, 10.017], [8.092, 8.083, 7.793], [0.336, 3.169, 8.949], [7.256, 6.265, 13.78], [3.524, 4.917, 7.819], [3.116, 3.634, 6.874], [1.811, 10.328, 10.338], [4.098, 6.416, 5.327], [3.893, 3.223, 11.438], [0.769, 2.7, 5.898], [1.197, 10.489, 11.862], [2.774, 8.664, 6.297], [2.64, 6.227, 7.46], [7.692, 1.379, 9.654], [5.498, 5.743, 5.959], [0.716, 4.761, 9.188], [1.29, 6.825, 5.371], [4.812, 10.078, 5.891], [3.77, 8.477, 10.573], [3.344, 4.678, 10.974], [0.507, 7.234, 12.0], [4.173, 0.518, 10.882], [6.309, 0.128, 6.085], [5.06, 5.32, 7.466], [5.843, 8.057, 12.19], [4.138, 5.983, 11.499], [3.396, 4.62, 9.38], [6.863, 2.955, 7.528], [2.055, 2.389, 6.854], [5.22, 2.22, 9.301], [3.628, 7.77, 13.289], [10.346, 6.828, 7.712], [1.585, 2.335, 8.412], [8.13, 5.674, 8.806], [0.747, 1.475, 12.375], [7.588, 2.101, 11.096], [7.629, 3.671, 10.681], [6.619, 6.899, 5.903], [9.776, 1.716, 13.016], [-0.007, 2.964, 10.522], [8.474, 8.189, 12.505], [3.594, 10.123, 8.326], [2.75, 7.057, 6.066], [9.535, 5.297, 11.179], [7.147, 6.222, 11.132], [7.197, 8.994, 15.364], [6.418, 1.572, 5.326], [9.166, 7.465, 5.471], [8.559, 1.264, 12.015], [3.431, 10.082, 6.72], [10.021, 4.987, 5.961], [7.791, 7.989, 6.186], [2.642, 0.963, 6.356], [6.151, 4.342, 5.352], [6.517, 0.387, 7.67], [4.312, 7.587, 11.852], [10.268, 9.705, 11.72], [3.348, 9.946, 9.954], [4.8, 2.005, 10.858], [9.66, 3.036, 7.881], [8.086, 5.167, 10.393], [9.029, 7.041, 8.632], [10.364, 6.546, 6.101], [6.956, 3.012, 5.895], [6.589, 1.735, 8.556], [8.534, 3.008, 5.499], [9.867, 3.431, 6.306], [9.514, 3.213, 13.431], [7.148, 7.132, 12.474], [7.341, 9.453, 5.633], [6.369, 8.349, 22.301], [8.761, 10.098, 20.294], [3.561, 1.348, 22.248], [5.869, 4.877, 17.134], [6.04, 3.099, 20.49], [10.178, 1.345, 20.779], [6.368, 1.349, 22.301], [3.512, 10.1, 20.292], [0.68, 8.274, 16.904], [4.552, 3.292, 16.722], [4.657, 4.936, 18.7], [3.158, 3.062, 18.169], [0.735, 4.88, 16.911], [7.512, 10.098, 21.878], [2.14, 8.381, 18.39], [8.484, 3.046, 18.129], [4.927, 8.349, 20.774], [7.066, 3.332, 16.385], [3.343, 10.068, 18.108], [2.17, 4.928, 18.418], [4.678, 6.587, 16.618], [6.04, 6.598, 20.489], [3.511, 3.1, 20.292], [1.119, 1.345, 22.304], [3.511, 6.602, 20.292], [1.89, 3.234, 16.57], [8.809, 4.85, 22.253], [8.541, 6.527, 18.236], [2.264, 6.596, 21.879], [6.368, 4.85, 22.303], [0.789, 10.097, 20.491], [4.864, 9.939, 16.664], [7.514, 6.598, 21.88], [2.264, 3.096, 21.879], [9.951, 8.371, 18.648], [7.513, 3.098, 21.88], [1.119, 4.847, 22.307], [3.559, 4.848, 22.247], [7.407, 8.444, 18.24], [4.703, 8.286, 18.612], [8.761, 3.1, 20.295], [6.016, 8.172, 16.852], [2.112, 9.84, 16.267], [3.561, 8.349, 22.25], [10.176, 8.346, 20.78], [4.928, 4.85, 20.775], [2.175, 1.233, 18.203], [9.894, 4.82, 18.651], [7.192, 6.406, 16.66], [3.278, 6.648, 18.164], [0.789, 6.596, 20.492], [9.709, 3.336, 16.616], [1.939, 6.677, 16.485], [9.65, 9.803, 16.539], [0.788, 3.097, 20.494], [5.705, 1.624, 16.578], [0.428, 5.06, 14.909], [5.164, 1.258, 14.778], [1.12, 8.346, 22.304], [2.265, 10.095, 21.878], [10.176, 4.846, 20.78], [9.643, 11.176, 14.311], [8.81, 8.349, 22.254], [8.81, 1.347, 22.252], [7.426, 1.136, 17.692], [8.609, 10.103, 18.25], [4.928, 1.35, 20.776], [8.98, 9.311, 14.588], [6.039, 10.099, 20.488], [9.821, 1.335, 18.58], [8.761, 6.601, 20.294], [9.864, 6.58, 16.793], [4.674, 1.372, 18.503], [7.356, 4.748, 18.527], [1.583, 6.664, 13.857], [6.124, 1.936, 11.772], [10.563, 8.186, 14.803], [0.615, 1.363, 16.424], [8.631, 4.67, 14.857], [2.146, 9.963, 13.006], [3.897, 9.946, 14.383], [1.803, 4.801, 11.605]]}, "notes_on_the_results": {"known_limit": "Where our DFT code holds a lanthanide's 4f shell in the core, it uses pslibrary's PAW files with an added f projector. That projector was set by agreement with VASP, so a repeat in VASP isn't wholly independent. "}, "run_times": ["melt and quench of 2 cells with the learned potential PET-MAD, 64 runs (154 atoms): 2,975 to 7,373 s each on 4 vCPUs (AMD EPYC, Intel Xeon).", "r²SCAN relaxation in our DFT code, 128 runs (154 atoms): 126 to 710 s each on 16 vCPUs (AMD EPYC, Intel Xeon).", "HSE06 single point in our DFT code, 4 runs (154 atoms): 412 to 942 s each on 16 vCPUs (AMD EPYC, Intel Xeon)."]}